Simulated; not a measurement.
{"formula": "NiCu3", "space_group": "Cmmm", "property": "electric field gradients and quadrupole couplings", "method": {"name": "r²SCAN", "program": "our DFT code", "known_error": "In our tests on 74 crystals, 83 quadrupole couplings of various elements lay typically 10% from the measured ones, and within 25% four times in five, though small ones can be far off."}, "notes": ["The gradients are for atoms at rest. Vzz is the tensor's principal value of largest size. A coupling is the size of eQVzz/h, for the isotope's tabulated quadrupole moment Q (Stone, IAEA, INDC(NDS)-0833, 2021). A site's number counts its element's sites in the structure's order.", "The gradient at Ni is less sure than the known error says. In our repeats of gradients over 0.3 × 10²¹ V/m² that passed our other checks, our DFT code's and VASP's sizes differed by over a quarter at 17 of 48 sites of Ni and 12 of 44 of Ir, against 4% of all others."], "caution": "Some of these results are doubtful; see the notes after them.", "structure": {"cell": {"a": 5.038, "b": 7.007, "c": 2.521}, "sites": [["Ni", "2a", 0, 0, 0], ["Cu", "2b", 0.5, 0, 0], ["Cu", "4f", 0.25, 0.25, 0.5]], "relaxed_in": "r²SCAN", "starting_structure": "a calculated one from the Alexandria database"}, "values": {"sites": {"Ni": {"Vzz_1e21_V_per_m2": 0.76, "asymmetry": 0.34, "isotope": "61Ni", "quadrupole_coupling_size_MHz": 2.96, "highest_NQR_line_MHz": 1.51}, "Cu1": {"Vzz_1e21_V_per_m2": -1.11, "asymmetry": 0.5, "Vzz_axis": "along a (towards a neighbouring Ni)", "isotope": "63Cu", "quadrupole_coupling_size_MHz": 5.93, "highest_NQR_line_MHz": 3.09}, "Cu2": {"Vzz_1e21_V_per_m2": -0.84, "asymmetry": 0.3, "Vzz_axis": "at 31° to its shortest bond (to Ni)", "isotope": "63Cu", "quadrupole_coupling_size_MHz": 4.48, "highest_NQR_line_MHz": 2.27}}}, "ground_state": {"method": "r²SCAN", "program": "our DFT code", "energy_above_hull_meV_per_atom": 24, "magnetic_order": "none"}, "notes_on_the_results": {"notes": ["By Löwdin's projections, Cu1's d orbitals hold 9.80 electrons, and dxy + dx²−y² − (dxz + dyz)/2 − dz² is +0.01, with z along the axis of Vzz; Cu2's d orbitals hold 9.78 electrons, and dxy + dx²−y² − (dxz + dyz)/2 − dz² is +0.02, with z along the axis of Vzz. These counts move charge from anions to cations, so they compare only between sites with like neighbours, and to about 0.03 electron. A positive imbalance makes Vzz more positive, but uneven p orbitals, which aren't counted, often outweigh it.", "At Ni, a coarser mesh of k-points may change the gradient by up to a quarter, or by 0.04 × 10²¹ V/m² where it is small."]}, "run_times": {"this_property": ["Our DFT code, r²SCAN single point with electric field gradients, 2 runs (4 atoms): 15 s (8,704 k-points) and 34 s (22,264 k-points) on 16 vCPUs (AMD EPYC).", "Our DFT code, r²SCAN single point (4 atoms, 4,394 k-points): 43 s on 4 vCPUs (AMD EPYC).", "Together these used 16 vCPU-minutes."]}}